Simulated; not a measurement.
{"formula": "CaAgBi", "space_group": "P6_3mc", "property": "surface energy and work function", "of": {"face": "(1 0 -1 0)", "termination": "AgBi, with 2 Ca at 1.39 Å beneath it as cut"}, "method": {"name": "r²SCAN+rVV10 on a slab", "program": "dft", "known_error": "In our r²SCAN tests, work functions were 0.2 eV too low on average and up to 0.7 (37 faces of 16 crystals), and five elements' mean surface energies within 21% of measurement; compounds' are untested."}, "notes": ["The surface stress is rough: in our test on one face of a metal, it went from 0.8 to 1.9 N/m with the mesh and the thickness.", "The slab is bare and stoichiometric. A learned potential (PET-OMat) chose its cut and starting positions, from which r²SCAN+rVV10 relaxed it. A reconstruction may have been missed, and no other thickness was tried.", "The values leave out spin–orbit coupling."], "caution": "The crystal's structure or ground state is in some doubt; see the notes after the results.", "values": {"surface_energy_J_per_m2": 1.01, "work_function_eV": 4.13, "tensile_surface_stress_averaged_over_directions_N_per_m": 0.4, "outer_atoms_move_out_from_slab_middle_A": {"Ag": -0.17, "Bi": 0.1}}, "structure": {"cell": {"a": 4.826, "c": 7.761}, "sites": [["Ca", "2a", 0, 0, 0], ["Ag", "2b", "1/3", "2/3", 0.1828], ["Bi", "2b", "1/3", "2/3", 0.7842]], "relaxed_in": "r²SCAN+rVV10", "starting_structure": "a calculated one from the Materials Project", "slab": {"atoms": 24, "thickness_A": 16.7, "surface_cell": {"a": 4.83, "b": 7.76, "gamma": 90.0}}}, "ground_state": {"method": "r²SCAN+rVV10", "program": "dft", "energy_above_hull_meV_per_atom": 0, "magnetic_order": "none"}, "notes_on_the_results": {"notes": ["The cut breaks 10.7 Ag–Bi (2.90 Å), 10.7 Ca–Ag (3.13 to 3.72 Å) and 10.7 Ca–Bi (3.25 to 3.55 Å) bonds per nm², for the two new faces together.", "Another cut of this face gives 0.94 J/m².", "The remaining notes are on the crystal's structure and ground state.", "In r²SCAN+rVV10, a gap as narrow as this crystal's is often half the real one, or less."]}, "run_times": {"this_property": ["The learned potential PET-OMat, first guess at the structure, which DFT may not use (6 atoms): 13 s on 4 vCPUs (AMD EPYC).", "The learned potential PET-OMat, screening and relaxations of candidate slabs, 3 runs (at most 128 atoms): from 44 s (1 face) to 4.2 min (12 faces) on 16 vCPUs (AMD EPYC), summing to 5.8 min.", "r²SCAN+rVV10 relaxation in a fixed cell, 6 runs (cell with vacuum): from 12 s (12 atoms, 64 k-points, 4 steps) to 3.5 min (24 atoms, 40 k-points, 5 steps) on 16 vCPUs, summing to 12 min.", "r²SCAN+rVV10 single point, 8 runs: from 13 s (12 atoms, 144 k-points, cell with vacuum) to 5.7 min (60 atoms, 30 k-points, cell with vacuum) on 16 vCPUs (AMD EPYC), summing to 13 min.", "r²SCAN+rVV10 single point, 3 runs (6 atoms): from 20 s (1,296 k-points) to 2.4 min (1,380 k-points) on 4 vCPUs (AMD EPYC), summing to 4.1 min.", "Together these used 8.6 vCPU-hours.", "These runs were for 6 cuts of its faces together."]}}